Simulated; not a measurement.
{"formula": "CeTeCl", "space_group": "P4/nmm", "property": "orbital make-up of the electronic states", "method": {"name": "r²SCAN+rVV10, with Löwdin's projections of the states", "program": "our DFT code", "known_error": "In our tests on 61 crystals, our DFT code and VASP agreed within 0.05 eV on a centre and 1 point on a share nine times in ten, but another choice of orbitals often changes a share by 10 to 60% of itself, and typically moves a centre by 0.1 eV, or by 0.3 for an early metal's d and 0.7 for a metal's p."}, "notes": ["Our DFT code projects the states on free atoms' orbitals, made orthogonal by Löwdin's method, and our own script averages over energy, so counts and shares are approximate.", "The values leave out spin–orbit coupling.", "The remaining notes are on the crystal's structure and ground state.", "r²SCAN leaves the 4f electron of trivalent Ce at the Fermi level, which can make an insulator a metal. A partly filled 4f shell has several states in r²SCAN, and a calculation can end in one that is up to 0.1 eV per atom above the lowest.", "The ground state leaves out spin–orbit coupling, which may narrow its gap.", "Beside the open 4f shell of trivalent Ce, Eu or Yb, the gap in r²SCAN+rVV10 usually opens at the 4f levels, and was 4 to 8 times too narrow in our tests on five oxides.", "r²SCAN+rVV10 can choose the wrong magnetic order, or give one to a crystal that really has none."], "caution": "The crystal's structure or ground state is in some doubt; see the notes after the results.", "values": {"filled_shells": null, "shares_of_the_band_edges_percent": null}, "structure": {"origin_choice": 2, "cell": {"a": 4.493, "c": 8.219}, "sites": [["Ce", "2c", 0.25, 0.25, 0.2405], ["Te", "2c", 0.25, 0.25, 0.6381], ["Cl", "2a", 0.75, 0.25, 0]], "relaxed_in": "r²SCAN+rVV10", "starting_structure": "a calculated one from the Materials Project"}, "ground_state": {"method": "r²SCAN+rVV10", "program": "our DFT code", "energy_above_hull_meV_per_atom": 0, "magnetic_order": "antiferromagnetic", "kind_of_order_is_decided_in_this_method": false}, "notes_on_the_results": {"notes": ["A run for this analysis departs from the ground state's: the energy differs by over 25 meV per atom and the gap between the same k-points is 0.16 eV in place of 0.69. So one of the two isn't converged, or they are in different states. For that reason its figures, which follow, don't count as the crystal's values. Filled states per atom, of the shells that this analysis covers, with their centre, and in brackets their mean energies around the 10% and the 90% mark: Ce 5d, 1.7 electrons at −3.87 eV (−10.90 to −1.38); Ce 4f, 1.2 electrons at −0.15 eV (−2.09 to 0.00); Te 5s, 1.7 electrons at −10.62 eV (−11.01 to −10.11); Te 5p, 4.5 electrons at −2.14 eV (−3.56 to −1.05); Cl 3p, 5.3 electrons at −4.87 eV (−6.01 to −3.17). Energies are from the valence-band top, and states are counted down to −12 eV, or −17 for Ce 5d, Te 5s, Te 5p and Cl 3p. A shell may have gaps between its marks, and a little weight in a distant band can pull either one far out. The d shell of Ce is wide enough to take in part of its neighbours' states, so its count can be too high.", "A run for this analysis departs from the ground state's: the energy differs by over 25 meV per atom and the gap between the same k-points is 0.16 eV in place of 0.69. So one of the two isn't converged, or they are in different states. For that reason its figures, which follow, don't count as the crystal's values. States within 0.3 eV of the valence-band top: 98% Ce 4f, 1% Te 5p and 1% Ce 5d. The highest filled state itself is 98% Ce 4f and 1% Te 5p. States within 0.3 eV of the conduction-band bottom: 97% Ce 4f, 1% Te 5p, 1% Ce 5d and 1% Cl 3p. The lowest empty state itself is 96% Ce 4f, 3% Te 5p and 1% Cl 3p. The analysis covers only Ce 5d, Ce 4f, Te 5s, Te 5p and Cl 3p, so any other shell, such as the s of Ce, counts among the other orbitals, however large its part.", "The remaining notes are on the crystal's structure and ground state.", "The magnetic order is undecided, since the lowest states are too close to rank with confidence.", "The gap depends on the order: in r²SCAN+rVV10 and on the same k-points, another state, with a net moment of 1.0 μB per formula unit, has a gap that is 0.09 eV narrower."]}, "run_times": {"this_property": ["Our DFT code, r²SCAN+rVV10 single point with density of states, 2 runs (12 atoms, 567-point k-mesh for the density of states, spin-polarised): 1.7 min (245 k-points) and 1.7 min (100 k-points) on 16 vCPUs (AMD EPYC)."]}}